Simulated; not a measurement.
{"formula": "RbNa2UBr6", "space_group": "R3", "property": "magnetic ground state among collinear orders", "method": {"name": "r²SCAN+U (U = 1 eV on uranium)", "program": "dft", "known_error": "On oxides and halides of Ce and uranium we have tested it on only two measured magnets, which are too few to give its error."}, "notes": ["The moments are spins alone, and a site's is that within a sphere whose radius is about 0.4 of its atom's shortest bond.", "The values with spin–orbit coupling rest on a further run, with no atom moved and the spins started along c. All the others leave it out. A small change in an actinide's spin doesn't show that the coupling matters little.", "The moments on uranium are the spins alone, without the orbital moment, which opposes the spin and is usually as large or larger. The real moments on uranium, and their order, may be quite different, or they may vanish.", "In our tests on UO₂, CeO₂ and CeF₃, the gap in r²SCAN+U was about 1 to 3 eV too narrow (against the measured gaps in Chen and Kaltsoyannis, J. Phys. Chem. C 126, 11426, 2022; Lukens et al., Chemical Science, 2023; and Itoh et al., Journal of Luminescence, 2009).", "With spin–orbit coupling a gap in r²SCAN+U is usually too narrow, so it needn't be nearer the real one than the gap without."], "caution": "Some of these results are doubtful; see the notes after them.", "structure": {"cell": {"a": 7.669, "c": 20.801}, "sites": [["Rb", "3a", 0, 0, 0], ["Na", "3a", 0, 0, 0.2029], ["Na", "3a", 0, 0, 0.7172], ["U", "3a", 0, 0, 0.5226], ["Br", "9b", 0.0017, 0.3271, 0.1203], ["Br", "9b", 0.0871, 0.7382, 0.2819]], "relaxed_in": "r²SCAN+U (U = 1 eV on uranium)", "starting_structure": "a calculated one from the Alexandria database"}, "values": {"magnetic_order": "ferromagnetic", "kind_of_order_is_decided_in_this_method": false, "net_moment_μB_per_formula_unit": 3.0, "magnetisation_T": 0.099, "site_moments_μB": {"U": 2.79}, "with_spin_orbit": {"sizes_of_spin_moments_μB": {"U": 2.69}, "net_spin_moment_μB_per_formula_unit": 2.9}, "without_it_on_the_same_k_points": {"sizes_of_spin_moments_μB": {"U": 2.79}, "net_spin_moment_μB_per_formula_unit": 3.0}, "list_of_orders": [{"order": "parallel spins", "energy_meV_per_magnetic_atom": 0}, {"order": "spins opposed in none of the U–U pairs at 7.67 Å and all at 8.23 Å", "energy_meV_per_magnetic_atom": 0.0}, {"order": "spins opposed in 2/3 of the U–U pairs at 7.67 Å and 1/3 at 8.23 Å", "energy_meV_per_magnetic_atom": 0.1}, {"order": "spins opposed in 2/3 of the U–U pairs at 7.67 Å and 2/3 at 8.23 Å", "energy_meV_per_magnetic_atom": 0.1}]}, "ground_state": {"method": "r²SCAN+U", "program": "dft", "energy_above_hull_meV_per_atom": 34}, "notes_on_the_results": {"notes": ["By their coarse meshes of k-points, the list's energies can be several meV off.", "The magnetic order is undecided, since the lowest states are too close to rank with confidence. One of them has opposed spins and no net moment, and the values are for another. The spins lie 7.7 Å or more apart and hardly couple, so they would be paramagnetic at all but the lowest temperatures.", "This is the lowest state found from five collinear starts. The list's distances and energies, per U, are from rougher runs with fewer k-points, on the structure relaxed from parallel spins. With the full k-points, and relaxed only where that promised a gain, the best other state lies within 0.1 meV per U of it. The gap depends on the order: in r²SCAN+U and on the same k-points, another state, with opposed spins and no net moment, has a gap that is 0.05 eV wider. The list leaves out the state without moments, which lies at +2710.", "The electrons with a U may settle in several states, and this is the lowest that a search found in this cell. A run that starts from free atoms' orbitals, with high parallel spins, ends instead in a metal. That lies 73 meV per atom above the lowest state that a search of the orbitals finds, with both on a starting guess that a learned potential had relaxed and DFT hadn't."]}}